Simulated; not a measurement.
{"formula": "YbPtP", "space_group": "P-6m2", "property": "magnetic moments under pressure", "method": {"name": "r²SCAN, from cells of slightly less and more volume with the shape and atoms relaxed, at 0 K", "program": "dft", "known_error": "In our tests of r²SCAN on three strongly magnetic metals, the net moment's fall with pressure was within 12% of the measured one in two of them, but three times too small in YFe₂, and in 29 crystals whose d ln m/d ln V was 1 or more, another meta-GGA found no magnetic order in half, and typically differed by a factor of two in the rest."}, "notes": ["The values leave out spin–orbit coupling.", "The remaining notes are on the crystal's structure and ground state.", "A real form can lie above another if it is made at high pressure or temperature. DFT can also misrank two forms, as r²SCAN puts rutile above anatase, and hcp Co above bcc.", "r²SCAN binds trivalent Yb too weakly, by about 0.6 eV for each Yb atom beyond its usual error, and divalent YbCl₂ by 0.4, in our tests against measurement. It also puts Yb's filled 4f levels too high, which narrows the gap of a compound of divalent Yb or closes it."], "caution": "Some of these results are doubtful; see the notes after them.", "structure": {"cell": {"a": 4.072, "c": 3.994}, "sites": [["Yb", "1a", 0, 0, 0], ["Pt", "1d", "1/3", "2/3", 0.5], ["P", "1f", "2/3", "1/3", 0.5]], "relaxed_in": "r²SCAN", "starting_structure": "a calculated one from the Materials Project"}, "values": {"log_moment_slope_with_log_volume": null, "hydrostatic_bulk_modulus_GPa": null}, "ground_state": {"method": "r²SCAN", "program": "dft", "energy_above_hull_meV_per_atom": 12, "magnetic_order": "antiferromagnetic"}, "notes_on_the_results": {"notes": ["Under pressure the cell's shape doesn't follow smoothly, so the numbers that follow may be far off, and don't count as results. With 2% less and more volume (steps of 0.02 in ln V), and the shape and atoms relaxed, in the same magnetic order, the pressure changes by +2.18 and −2.03 GPa, which is a bulk modulus of 105 GPa. Each 1% of volume changes a by 0.12% and c by 0.76%. The integral of the spin density's size, which is 0.12 μB per atom, changes by +3.16% when squeezed and by −3.35% when stretched, so d ln m/d ln V is −1.63.", "Its elastic constants didn't settle whether the structure is mechanically stable, and these results are for it with its symmetry kept.", "The remaining notes are on the crystal's structure and ground state.", "The crystal lies 12 meV per atom above another structure of this formula, one from OQMD in space group I4_1md.", "DFT often gives a metal weak moments that the real one lacks, so this one's may not be real.", "Spin–orbit coupling takes the ground state's density of states at the Fermi level from 1.34 to 2.79 per eV per atom. So large a change may come from a sharp peak, and is then unreliable.", "Spin–orbit coupling takes the ground state's largest spin moment from 0.34 to 0.12 μB."]}, "run_times": {"this_property": ["r²SCAN relaxation in a fixed cell, 9 runs (6 atoms, 720 k-points, spin-polarised): from 68 s (2 steps) to 3.0 min (3 steps) on 16 vCPUs (AMD EPYC), summing to 16 min.", "r²SCAN relaxation in a fixed cell, with its SCF unconverged (6 atoms, 720 k-points, spin-polarised): 83 s on 16 vCPUs (AMD EPYC).", "Together these used 4.6 vCPU-hours."]}}